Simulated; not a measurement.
{"material": "amorphous P₀.₇Ga₀.₃O₂.₂ on GaN", "family": "amorphous insulators on GaN and silicon carbide", "design": {"channel": "GaN", "host": "P", "guest": "Ga", "share": 0.3, "nitrogen": 0}, "what": "one periodic stack of amorphous P₀.₇Ga₀.₃O₂.₂ and GaN(0001), with two interfaces", "formula": "Ga131H18N120O88P25", "method": "Quenched from the melt with the learned potential PET-MAD, and partly relaxed in r²SCAN with the channel's inner planes held. The barriers use this stack's line-up, HSE06 edges for the channel, and dielectric-dependent PBE0 edges for the vibrating glass. The channel is two mirrored halves, whose backs are capped with hydrogen and face each other across a gap.", "check_against_measurements": {"summary": "Barriers for holes were compared with 18 photoemission values from three groups, mostly of simple oxides on GaN. A change of insulator within one group's values was 0.63 eV off, against 1.03 eV for predicting no change, but among the metal oxides alone it was hardly better than predicting no change. Barriers for electrons failed the same check (1.6 eV off, no better than no change), and oxynitrides, the interface's own dipole and the other properties are unchecked.", "properties": {"barrier for holes": {"bar": "missed, with an error in a change of 0.63 eV, where 0.5 was allowed and predicting no change gives 1.03", "least_change_taken_as_resolved": "0.65 eV"}}, "failed": {"barrier for electrons": "an error in a change of 1.63 eV, against a bar of 0.50 and 1.60 for predicting no change"}}, "known_limit": "Against 12 measured cases on GaN and SiC, ten of this method's conduction edges were within about 0.8 eV, as often high as low. MgO's was about 3 eV too low, and that of an oxide of Al and Ti 1.5 eV too high. So a change in the barrier for electrons between insulators was no better than predicting none.", "caveats": ["By our own rule, a cell is partly crystallised if its cations' strongest Bragg peak is over half a perfect crystal's. Glassy ones have 0.15 to 0.4 of it, and some lie between.", "The hybrid's gaps of these glasses can miss those of real films by about 2 eV either way. Silica's is 9.9 eV against a measured 8.9 (Afanas'ev and Stesmans, 2000), and MgO's barriers on GaN are 2.3 eV for holes and 0.1 for electrons, against a measured 1.2 and 2.8 (Supardan and colleagues, 2019)."], "quench_ps": 13.8, "partly_crystallised": false, "strongest_bragg_peak_of_the_cations": 0.211, "barriers_ev": {"electrons": 2.694, "holes": 2.615}, "r2scan_gap_at_one_k_point_ev": 1.721, "largest_force_left_ev_angstrom": 1.367, "structure_from_learned_potential": {"lattice_angstrom": [[9.567, 5.524, 0.0], [-9.567, 5.524, 0.0], [0.0, 0.0, 50.209]], "sites_fractional": [["Ga", 0.0038, 0.5058, 0.5588], ["Ga", 0.1611, 0.8412, 0.5622], ["Ga", 0.0086, 0.9949, 0.5597], ["Ga", 0.1608, 0.3314, 0.5573], ["Ga", 0.3313, 0.6668, 0.556], ["Ga", 0.324, 0.1672, 0.5606], ["Ga", 0.5078, 0.5011, 0.5607], ["Ga", 0.6715, 0.8384, 0.557], ["Ga", 0.4955, 0.9988, 0.5583], ["Ga", 0.6737, 0.335, 0.5565], ["Ga", 0.8401, 0.6689, 0.558], ["Ga", 0.8339, 0.166, 0.5559], ["N", 0.1686, 0.6725, 0.5452], ["N", 0.3327, 0.005, 0.5473], ["N", 0.1646, 0.1683, 0.5452], ["N", 0.3368, 0.4981, 0.5478], ["N", 0.5018, 0.8341, 0.546], ["N", 0.5012, 0.3323, 0.5479], ["N", 0.6676, 0.6683, 0.547], ["N", 0.8392, 0.0001, 0.5453], ["N", 0.6635, 0.1625, 0.5455], ["N", 0.837, 0.5017, 0.5447], ["N", 0.9977, 0.8301, 0.5434], ["N", 0.9981, 0.3362, 0.5454], ["Ga", 0.1658, 0.6683, 0.5072], ["Ga", 0.3315, 0.9999, 0.5081], ["Ga", 0.1659, 0.1655, 0.507], ["Ga", 0.3343, 0.4993, 0.5075], ["Ga", 0.5005, 0.8339, 0.5067], ["Ga", 0.4993, 0.3326, 0.5079], ["Ga", 0.6675, 0.6667, 0.5074], ["Ga", 0.8353, 0.9996, 0.5068], ["Ga", 0.6657, 0.1657, 0.5066], ["Ga", 0.835, 0.5013, 0.5066], ["Ga", 0.0004, 0.8332, 0.5064], ["Ga", 1.0, 0.3346, 0.5067], ["N", 0.0, 0.5, 0.4943], ["N", 0.1667, 0.8333, 0.4943], ["N", 0.0, 0.0, 0.4943], ["N", 0.1667, 0.3333, 0.4943], ["N", 0.3333, 0.6667, 0.4943], ["N", 0.3333, 0.1667, 0.4943], ["N", 0.5, 0.5, 0.4943], ["N", 0.6667, 0.8333, 0.4943], ["N", 0.5, 0.0, 0.4943], ["N", 0.6667, 0.3333, 0.4943], ["N", 0.8333, 0.6667, 0.4943], ["N", 0.8333, 0.1667, 0.4943], ["Ga", 0.0, 0.5, 0.4554], ["Ga", 0.1667, 0.8333, 0.4554], ["Ga", 0.0, 0.0, 0.4554], ["Ga", 0.1667, 0.3333, 0.4554], ["Ga", 0.3333, 0.6667, 0.4554], ["Ga", 0.3333, 0.1667, 0.4554], ["Ga", 0.5, 0.5, 0.4554], ["Ga", 0.6667, 0.8333, 0.4554], ["Ga", 0.5, 0.0, 0.4554], ["Ga", 0.6667, 0.3333, 0.4554], ["Ga", 0.8333, 0.6667, 0.4554], ["Ga", 0.8333, 0.1667, 0.4554], ["N", 0.1667, 0.6667, 0.4426], ["N", 0.3333, 1.0, 0.4426], ["N", 0.1667, 0.1667, 0.4426], ["N", 0.3333, 0.5, 0.4426], ["N", 0.5, 0.8333, 0.4426], ["N", 0.5, 0.3333, 0.4426], ["N", 0.6667, 0.6667, 0.4426], ["N", 0.8333, 1.0, 0.4426], ["N", 0.6667, 0.1667, 0.4426], ["N", 0.8333, 0.5, 0.4426], ["N", 0.0, 0.8333, 0.4426], ["N", 1.0, 0.3333, 0.4426], ["Ga", 0.1667, 0.6667, 0.4036], ["Ga", 0.3333, 1.0, 0.4036], ["Ga", 0.1667, 0.1667, 0.4036], ["Ga", 0.3333, 0.5, 0.4036], ["Ga", 0.5, 0.8333, 0.4036], ["Ga", 0.5, 0.3333, 0.4036], ["Ga", 0.6667, 0.6667, 0.4036], ["Ga", 0.8333, 1.0, 0.4036], ["Ga", 0.6667, 0.1667, 0.4036], ["Ga", 0.8333, 0.5, 0.4036], ["Ga", 0.0, 0.8333, 0.4036], ["Ga", 1.0, 0.3333, 0.4036], ["N", 0.0, 0.5, 0.3909], ["N", 0.1667, 0.8333, 0.3909], ["N", 0.0, 0.0, 0.3909], ["N", 0.1667, 0.3333, 0.3909], ["N", 0.3333, 0.6667, 0.3909], ["N", 0.3333, 0.1667, 0.3909], ["N", 0.5, 0.5, 0.3909], ["N", 0.6667, 0.8333, 0.3909], ["N", 0.5, 0.0, 0.3909], ["N", 0.6667, 0.3333, 0.3909], ["N", 0.8333, 0.6667, 0.3909], ["N", 0.8333, 0.1667, 0.3909], ["Ga", 0.0, 0.5, 0.3519], ["Ga", 0.1667, 0.8333, 0.3519], ["Ga", 0.0, 0.0, 0.3519], ["Ga", 0.1667, 0.3333, 0.3519], ["Ga", 0.3333, 0.6667, 0.3519], ["Ga", 0.3333, 0.1667, 0.3519], ["Ga", 0.5, 0.5, 0.3519], ["Ga", 0.6667, 0.8333, 0.3519], ["Ga", 0.5, 0.0, 0.3519], ["Ga", 0.6667, 0.3333, 0.3519], ["Ga", 0.8333, 0.6667, 0.3519], ["Ga", 0.8333, 0.1667, 0.3519], ["N", 0.1667, 0.6667, 0.3392], ["N", 0.3333, 1.0, 0.3392], ["N", 0.1667, 0.1667, 0.3392], ["N", 0.3333, 0.5, 0.3392], ["N", 0.5, 0.8333, 0.3392], ["N", 0.5, 0.3333, 0.3392], ["N", 0.6667, 0.6667, 0.3392], ["N", 0.8333, 1.0, 0.3392], ["N", 0.6667, 0.1667, 0.3392], ["N", 0.8333, 0.5, 0.3392], ["N", 0.0, 0.8333, 0.3392], ["N", 1.0, 0.3333, 0.3392], ["H", 0.3333, 1.0, 0.3188], ["H", 0.1667, 0.1667, 0.3188], ["H", 0.3333, 0.5, 0.3188], ["H", 0.5, 0.8333, 0.3188], ["H", 0.6667, 0.6667, 0.3188], ["H", 0.6667, 0.1667, 0.3188], ["H", 0.8333, 0.5, 0.3188], ["H", 0.0, 0.8333, 0.3188], ["H", 1.0, 0.3333, 0.3188], ["Ga", 0.9975, 0.4968, 0.9995], ["Ga", 0.1743, 0.8326, 0.9989], ["Ga", 0.0058, 0.9992, 0.0006], ["Ga", 0.1617, 0.3334, 0.999], ["Ga", 0.3385, 0.6669, 0.0019], ["Ga", 0.3367, 0.1679, 0.9973], ["Ga", 0.502, 0.5019, 0.002], ["Ga", 0.6647, 0.8394, 0.9976], ["Ga", 0.5131, 0.0116, 0.9983], ["Ga", 0.6702, 0.3389, 0.001], ["Ga", 0.8319, 0.6688, 0.0005], ["Ga", 0.8227, 0.1549, 0.0001], ["N", 0.166, 0.6627, 0.012], ["N", 0.3356, 0.0001, 0.0116], ["N", 0.1701, 0.1678, 0.0135], ["N", 0.3338, 0.4976, 0.0136], ["N", 0.5037, 0.8385, 0.0139], ["N", 0.4999, 0.333, 0.0123], ["N", 0.6679, 0.6719, 0.0135], ["N", 0.837, 0.9966, 0.0119], ["N", 0.6707, 0.1753, 0.0141], ["N", 0.8372, 0.5052, 0.0125], ["N", 0.0053, 0.8308, 0.0115], ["N", 0.992, 0.3289, 0.0121], ["Ga", 0.1665, 0.6664, 0.0514], ["Ga", 0.3341, 0.0006, 0.0507], ["Ga", 0.1678, 0.1671, 0.0514], ["Ga", 0.3332, 0.4992, 0.052], ["Ga", 0.5017, 0.8349, 0.0518], ["Ga", 0.499, 0.3321, 0.0514], ["Ga", 0.6669, 0.6682, 0.0517], ["Ga", 0.8335, 0.9989, 0.0512], ["Ga", 0.6668, 0.1671, 0.0522], ["Ga", 0.834, 0.5006, 0.0516], ["Ga", 0.0012, 0.8331, 0.0512], ["Ga", 0.999, 0.3324, 0.0512], ["N", 0.0, 0.5, 0.0645], ["N", 0.1667, 0.8333, 0.0645], ["N", 0.0, 0.0, 0.0645], ["N", 0.1667, 0.3333, 0.0645], ["N", 0.3333, 0.6667, 0.0645], ["N", 0.3333, 0.1667, 0.0645], ["N", 0.5, 0.5, 0.0645], ["N", 0.6667, 0.8333, 0.0645], ["N", 0.5, 0.0, 0.0645], ["N", 0.6667, 0.3333, 0.0645], ["N", 0.8333, 0.6667, 0.0645], ["N", 0.8333, 0.1667, 0.0645], ["Ga", 0.0, 0.5, 0.1035], ["Ga", 0.1667, 0.8333, 0.1035], ["Ga", 0.0, 0.0, 0.1035], ["Ga", 0.1667, 0.3333, 0.1035], ["Ga", 0.3333, 0.6667, 0.1035], ["Ga", 0.3333, 0.1667, 0.1035], ["Ga", 0.5, 0.5, 0.1035], ["Ga", 0.6667, 0.8333, 0.1035], ["Ga", 0.5, 0.0, 0.1035], ["Ga", 0.6667, 0.3333, 0.1035], ["Ga", 0.8333, 0.6667, 0.1035], ["Ga", 0.8333, 0.1667, 0.1035], ["N", 0.1667, 0.6667, 0.1162], ["N", 0.3333, 1.0, 0.1162], ["N", 0.1667, 0.1667, 0.1162], ["N", 0.3333, 0.5, 0.1162], ["N", 0.5, 0.8333, 0.1162], ["N", 0.5, 0.3333, 0.1162], ["N", 0.6667, 0.6667, 0.1162], ["N", 0.8333, 1.0, 0.1162], ["N", 0.6667, 0.1667, 0.1162], ["N", 0.8333, 0.5, 0.1162], ["N", 0.0, 0.8333, 0.1162], ["N", 1.0, 0.3333, 0.1162], ["Ga", 0.1667, 0.6667, 0.1552], ["Ga", 0.3333, 1.0, 0.1552], ["Ga", 0.1667, 0.1667, 0.1552], ["Ga", 0.3333, 0.5, 0.1552], ["Ga", 0.5, 0.8333, 0.1552], ["Ga", 0.5, 0.3333, 0.1552], ["Ga", 0.6667, 0.6667, 0.1552], ["Ga", 0.8333, 1.0, 0.1552], ["Ga", 0.6667, 0.1667, 0.1552], ["Ga", 0.8333, 0.5, 0.1552], ["Ga", 0.0, 0.8333, 0.1552], ["Ga", 1.0, 0.3333, 0.1552], ["N", 0.0, 0.5, 0.1679], ["N", 0.1667, 0.8333, 0.1679], ["N", 0.0, 0.0, 0.1679], ["N", 0.1667, 0.3333, 0.1679], ["N", 0.3333, 0.6667, 0.1679], ["N", 0.3333, 0.1667, 0.1679], ["N", 0.5, 0.5, 0.1679], ["N", 0.6667, 0.8333, 0.1679], ["N", 0.5, 0.0, 0.1679], ["N", 0.6667, 0.3333, 0.1679], ["N", 0.8333, 0.6667, 0.1679], ["N", 0.8333, 0.1667, 0.1679], ["Ga", 0.0, 0.5, 0.2069], ["Ga", 0.1667, 0.8333, 0.2069], ["Ga", 0.0, 0.0, 0.2069], ["Ga", 0.1667, 0.3333, 0.2069], ["Ga", 0.3333, 0.6667, 0.2069], ["Ga", 0.3333, 0.1667, 0.2069], ["Ga", 0.5, 0.5, 0.2069], ["Ga", 0.6667, 0.8333, 0.2069], ["Ga", 0.5, 0.0, 0.2069], ["Ga", 0.6667, 0.3333, 0.2069], ["Ga", 0.8333, 0.6667, 0.2069], ["Ga", 0.8333, 0.1667, 0.2069], ["N", 0.1667, 0.6667, 0.2197], ["N", 0.3333, 1.0, 0.2197], ["N", 0.1667, 0.1667, 0.2197], ["N", 0.3333, 0.5, 0.2197], ["N", 0.5, 0.8333, 0.2197], ["N", 0.5, 0.3333, 0.2197], ["N", 0.6667, 0.6667, 0.2197], ["N", 0.8333, 1.0, 0.2197], ["N", 0.6667, 0.1667, 0.2197], ["N", 0.8333, 0.5, 0.2197], ["N", 0.0, 0.8333, 0.2197], ["N", 1.0, 0.3333, 0.2197], ["H", 0.3333, 1.0, 0.24], ["H", 0.1667, 0.1667, 0.24], ["H", 0.3333, 0.5, 0.24], ["H", 0.5, 0.8333, 0.24], ["H", 0.6667, 0.6667, 0.24], ["H", 0.6667, 0.1667, 0.24], ["H", 0.8333, 0.5, 0.24], ["H", 0.0, 0.8333, 0.24], ["H", 1.0, 0.3333, 0.24], ["O", 0.563, 0.8589, 0.8712], ["O", 0.7839, 0.544, 0.7429], ["P", 0.9079, 0.4425, 0.6879], ["O", 0.3488, 0.0306, 0.7016], ["O", 0.7268, 0.4797, 0.629], ["P", 0.2087, 0.2502, 0.6116], ["P", 0.8329, 0.072, 0.8443], ["O", 0.6672, 0.7877, 0.9611], ["O", 0.6838, 0.9656, 0.6789], ["O", 0.9652, 0.5518, 0.6663], ["P", 0.1283, 0.4935, 0.9478], ["O", 0.3442, 0.8328, 0.7271], ["O", 0.553, 0.5258, 0.7274], ["O", 0.6914, 0.2364, 0.7772], ["P", 0.8078, 0.0127, 0.6073], ["P", 0.3843, 0.7122, 0.7881], ["Ga", 0.5811, 0.7944, 0.836], ["P", 0.7055, 0.3351, 0.6184], ["O", 0.4361, 0.0925, 0.7578], ["O", 0.1189, 0.1284, 0.6299], ["O", 0.121, 0.2855, 0.5936], ["O", 0.3281, 0.4214, 0.9183], ["O", 0.2917, 0.5777, 0.7755], ["O", 0.4181, 0.8874, 0.9288], ["O", 0.1777, 0.9613, 0.7387], ["O", 0.7588, 0.1161, 0.869], ["Ga", 0.0097, 0.7361, 0.6728], ["O", 0.177, 0.7819, 0.6888], ["P", 0.5762, 0.2346, 0.9475], ["O", 0.07, 0.5117, 0.5937], ["O", 0.089, 0.388, 0.9241], ["O", 0.0473, 0.7018, 0.7497], ["O", 0.4637, 0.9636, 0.5952], ["O", 0.6819, 0.7473, 0.8111], ["P", 0.5502, 0.8945, 0.6633], ["O", 0.6616, 0.8773, 0.5969], ["O", 0.4722, 0.1241, 0.9677], ["O", 0.5293, 0.4891, 0.6475], ["O", 0.9644, 0.5082, 0.7164], ["O", 0.2885, 0.973, 0.6435], ["O", 0.5879, 0.4463, 0.8307], ["P", 0.1814, 0.6456, 0.6076], ["O", 0.3488, 0.2346, 0.6571], ["P", 0.5827, 0.215, 0.7587], ["Ga", 0.4386, 0.0534, 0.6244], ["Ga", 0.5023, 0.4415, 0.9167], ["O", 0.9694, 0.1729, 0.8346], ["O", 0.041, 0.9926, 0.9626], ["O", 0.4147, 0.7229, 0.8182], ["O", 0.3489, 0.433, 0.6814], ["O", 0.5095, 0.2997, 0.697], ["P", 0.6319, 0.5077, 0.7508], ["O", 0.5034, 0.2891, 0.9293], ["O", 0.9084, 0.9649, 0.5973], ["O", 0.8212, 0.9495, 0.8669], ["P", 0.2261, 0.0579, 0.715], ["O", 0.5533, 0.3477, 0.7568], ["O", 0.5637, 0.0019, 0.6413], ["O", 0.5472, 0.2386, 0.6183], ["O", 0.1229, 0.1747, 0.9244], ["P", 0.7035, 0.9662, 0.8824], ["O", 0.2777, 0.2137, 0.9639], ["O", 0.4221, 0.8621, 0.6811], ["O", 0.6917, 0.3535, 0.9641], ["O", 0.7111, 0.9844, 0.8256], ["P", 0.1244, 0.1475, 0.9553], ["O", 0.666, 0.0205, 0.9735], ["Ga", 0.2923, 0.8986, 0.7567], ["P", 0.3183, 0.8731, 0.7002], ["O", 0.5633, 0.5189, 0.5977], ["O", 0.2043, 0.6484, 0.6364], ["O", 0.2133, 0.8287, 0.9613], ["O", 0.9112, 0.3093, 0.6828], ["O", 0.1432, 0.3006, 0.8813], ["O", 0.8826, 0.679, 0.5927], ["O", 0.9997, 0.4834, 0.961], ["P", 0.3765, 0.3813, 0.655], ["O", 0.7575, 0.3564, 0.5899], ["O", 0.5343, 0.4205, 0.8806], ["O", 0.5322, 0.5226, 0.9653], ["O", 0.323, 0.2422, 0.5958], ["O", 0.049, 0.2167, 0.9688], ["O", 0.223, 0.4814, 0.9678], ["P", 0.1778, 0.3239, 0.9093], ["O", 0.0157, 0.855, 0.6472], ["O", 0.1737, 0.7713, 0.5966], ["O", 0.7516, 0.409, 0.691], ["O", 0.6393, 0.1689, 0.9293], ["Ga", 0.4844, 0.8205, 0.6119], ["O", 0.6446, 0.2261, 0.7279], ["P", 0.6655, 0.6515, 0.9537], ["O", 0.1266, 0.0215, 0.6913], ["Ga", 0.1814, 0.0426, 0.6545], ["O", 0.5414, 0.7727, 0.774], ["O", 0.6462, 0.6209, 0.9235], ["O", 0.6222, 0.5835, 0.7748], ["Ga", 0.4104, 0.3771, 0.7107], ["O", 0.817, 0.1359, 0.5921], ["O", 0.1242, 0.9651, 0.5858], ["P", 0.6219, 0.2643, 0.6994], ["P", 0.9386, 0.6312, 0.7297], ["O", 0.7868, 0.2916, 0.6361], ["O", 0.7903, 0.8367, 0.7634], ["O", 0.7146, 0.9696, 0.9124], ["Ga", 0.6117, 0.9956, 0.9384], ["O", 0.3453, 0.83, 0.7834], ["O", 0.824, 0.0482, 0.6365], ["O", 0.8011, 0.6594, 0.9636], ["O", 0.2772, 0.2085, 0.7238], ["Ga", 0.9855, 0.8399, 0.6103], ["P", 0.6441, 0.5628, 0.6239], ["P", 0.6732, 0.7583, 0.7814], ["O", 0.3921, 0.7504, 0.9681], ["Ga", 0.7694, 0.1535, 0.6607], ["O", 0.9159, 0.7036, 0.7058], ["P", 0.5595, 0.4999, 0.855], ["P", 0.31, 0.7845, 0.9483], ["O", 0.2107, 0.6407, 0.9326], ["O", 0.6172, 0.1606, 0.6798], ["O", 0.2863, 0.387, 0.6311], ["O", 0.5522, 0.6304, 0.8575], ["O", 0.3343, 0.6688, 0.5944], ["O", 0.507, 0.764, 0.6464], ["O", 0.7305, 0.7099, 0.631]]}, "structure_after_r2scan": {"lattice_angstrom": [[9.567, 5.524, 0.0], [-9.567, 5.524, 0.0], [0.0, 0.0, 50.209]], "sites_fractional": [["Ga", 0.0037, 0.5051, 0.5588], ["Ga", 0.1601, 0.8415, 0.5625], ["Ga", 0.0076, 0.994, 0.5598], ["Ga", 0.1604, 0.3307, 0.5574], ["Ga", 0.3305, 0.6662, 0.5564], ["Ga", 0.324, 0.1679, 0.5604], ["Ga", 0.5071, 0.501, 0.5609], ["Ga", 0.6704, 0.8381, 0.5574], ["Ga", 0.4943, 0.9984, 0.5587], ["Ga", 0.6728, 0.3341, 0.5569], ["Ga", 0.8388, 0.668, 0.5582], ["Ga", 0.8332, 0.1655, 0.5564], ["N", 0.1683, 0.6722, 0.5454], ["N", 0.3314, 0.0046, 0.5475], ["N", 0.1639, 0.1676, 0.5452], ["N", 0.3362, 0.4978, 0.5479], ["N", 0.5009, 0.834, 0.5462], ["N", 0.5011, 0.3327, 0.5479], ["N", 0.6667, 0.6682, 0.5472], ["N", 0.8383, 0.9994, 0.5456], ["N", 0.6629, 0.1618, 0.5457], ["N", 0.8364, 0.5007, 0.5451], ["N", 0.997, 0.8291, 0.5435], ["N", 0.9975, 0.3352, 0.5456], ["Ga", 0.1658, 0.6683, 0.5072], ["Ga", 0.3314, 0.9998, 0.508], ["Ga", 0.1658, 0.1655, 0.5069], ["Ga", 0.3341, 0.4993, 0.5075], ["Ga", 0.5004, 0.834, 0.5068], ["Ga", 0.4995, 0.3327, 0.5078], ["Ga", 0.6674, 0.6669, 0.5075], ["Ga", 0.8352, 0.9996, 0.5069], ["Ga", 0.6656, 0.1656, 0.5067], ["Ga", 0.835, 0.5013, 0.5067], ["Ga", 0.0003, 0.833, 0.5064], ["Ga", 0.9998, 0.3344, 0.5068], ["N", 0.0, 0.5, 0.4943], ["N", 0.1667, 0.8333, 0.4943], ["N", 0.0, 0.0, 0.4943], ["N", 0.1667, 0.3333, 0.4943], ["N", 0.3333, 0.6667, 0.4943], ["N", 0.3333, 0.1667, 0.4943], ["N", 0.5, 0.5, 0.4943], ["N", 0.6667, 0.8333, 0.4943], ["N", 0.5, 0.0, 0.4943], ["N", 0.6667, 0.3333, 0.4943], ["N", 0.8333, 0.6667, 0.4943], ["N", 0.8333, 0.1667, 0.4943], ["Ga", 0.0, 0.5, 0.4554], ["Ga", 0.1667, 0.8333, 0.4554], ["Ga", 0.0, 0.0, 0.4554], ["Ga", 0.1667, 0.3333, 0.4554], ["Ga", 0.3333, 0.6667, 0.4554], ["Ga", 0.3333, 0.1667, 0.4554], ["Ga", 0.5, 0.5, 0.4554], ["Ga", 0.6667, 0.8333, 0.4554], ["Ga", 0.5, 0.0, 0.4554], ["Ga", 0.6667, 0.3333, 0.4554], ["Ga", 0.8333, 0.6667, 0.4554], ["Ga", 0.8333, 0.1667, 0.4554], ["N", 0.1667, 0.6667, 0.4426], ["N", 0.3333, 1.0, 0.4426], ["N", 0.1667, 0.1667, 0.4426], ["N", 0.3333, 0.5, 0.4426], ["N", 0.5, 0.8333, 0.4426], ["N", 0.5, 0.3333, 0.4426], ["N", 0.6667, 0.6667, 0.4426], ["N", 0.8333, 1.0, 0.4426], ["N", 0.6667, 0.1667, 0.4426], ["N", 0.8333, 0.5, 0.4426], ["N", 0.0, 0.8333, 0.4426], ["N", 1.0, 0.3333, 0.4426], ["Ga", 0.1667, 0.6667, 0.4036], ["Ga", 0.3333, 1.0, 0.4036], ["Ga", 0.1667, 0.1667, 0.4036], ["Ga", 0.3333, 0.5, 0.4036], ["Ga", 0.5, 0.8333, 0.4036], ["Ga", 0.5, 0.3333, 0.4036], ["Ga", 0.6667, 0.6667, 0.4036], ["Ga", 0.8333, 1.0, 0.4036], ["Ga", 0.6667, 0.1667, 0.4036], ["Ga", 0.8333, 0.5, 0.4036], ["Ga", 0.0, 0.8333, 0.4036], ["Ga", 1.0, 0.3333, 0.4036], ["N", 0.0, 0.5, 0.3909], ["N", 0.1667, 0.8333, 0.3909], ["N", 0.0, 0.0, 0.3909], ["N", 0.1667, 0.3333, 0.3909], ["N", 0.3333, 0.6667, 0.3909], ["N", 0.3333, 0.1667, 0.3909], ["N", 0.5, 0.5, 0.3909], ["N", 0.6667, 0.8333, 0.3909], ["N", 0.5, 0.0, 0.3909], ["N", 0.6667, 0.3333, 0.3909], ["N", 0.8333, 0.6667, 0.3909], ["N", 0.8333, 0.1667, 0.3909], ["Ga", 0.0, 0.5, 0.3519], ["Ga", 0.1667, 0.8333, 0.3519], ["Ga", 0.0, 0.0, 0.3519], ["Ga", 0.1667, 0.3333, 0.3519], ["Ga", 0.3333, 0.6667, 0.3519], ["Ga", 0.3333, 0.1667, 0.3519], ["Ga", 0.5, 0.5, 0.3519], ["Ga", 0.6667, 0.8333, 0.3519], ["Ga", 0.5, 0.0, 0.3519], ["Ga", 0.6667, 0.3333, 0.3519], ["Ga", 0.8333, 0.6667, 0.3519], ["Ga", 0.8333, 0.1667, 0.3519], ["N", 0.1667, 0.6667, 0.3392], ["N", 0.3333, 1.0, 0.3392], ["N", 0.1667, 0.1667, 0.3392], ["N", 0.3333, 0.5, 0.3392], ["N", 0.5, 0.8333, 0.3392], ["N", 0.5, 0.3333, 0.3392], ["N", 0.6667, 0.6667, 0.3392], ["N", 0.8333, 1.0, 0.3392], ["N", 0.6667, 0.1667, 0.3392], ["N", 0.8333, 0.5, 0.3392], ["N", 0.0, 0.8333, 0.3392], ["N", 1.0, 0.3333, 0.3392], ["H", 0.3333, 1.0, 0.3188], ["H", 0.1667, 0.1667, 0.3188], ["H", 0.3333, 0.5, 0.3188], ["H", 0.5, 0.8333, 0.3188], ["H", 0.6667, 0.6667, 0.3188], ["H", 0.6667, 0.1667, 0.3188], ["H", 0.8333, 0.5, 0.3188], ["H", 0.0, 0.8333, 0.3188], ["H", 1.0, 0.3333, 0.3188], ["Ga", 0.9987, 0.4984, 0.9997], ["Ga", 0.1708, 0.8365, 0.9991], ["Ga", 0.0038, 0.0021, 0.0], ["Ga", 0.1633, 0.3316, 0.0025], ["Ga", 0.3344, 0.6684, 0.9991], ["Ga", 0.3397, 0.1673, 0.9971], ["Ga", 0.502, 0.5025, 0.0021], ["Ga", 0.665, 0.8364, 0.9984], ["Ga", 0.5089, 0.003, 0.9976], ["Ga", 0.6691, 0.3377, 0.0017], ["Ga", 0.8319, 0.6688, 0.0007], ["Ga", 0.8174, 0.1545, 0.0001], ["N", 0.1655, 0.6665, 0.0118], ["N", 0.3362, 0.0002, 0.0116], ["N", 0.1699, 0.1655, 0.0136], ["N", 0.333, 0.4994, 0.0133], ["N", 0.5026, 0.8319, 0.0136], ["N", 0.4993, 0.3336, 0.0126], ["N", 0.6684, 0.6709, 0.014], ["N", 0.8357, 0.9982, 0.0119], ["N", 0.6659, 0.1718, 0.0143], ["N", 0.8379, 0.5056, 0.0127], ["N", 0.0031, 0.8346, 0.0115], ["N", 0.9907, 0.3287, 0.0123], ["Ga", 0.1671, 0.6672, 0.0511], ["Ga", 0.3346, 0.0008, 0.0506], ["Ga", 0.1677, 0.166, 0.0517], ["Ga", 0.3338, 0.5007, 0.0519], ["Ga", 0.5008, 0.8334, 0.0515], ["Ga", 0.4986, 0.3322, 0.0515], ["Ga", 0.6669, 0.6681, 0.052], ["Ga", 0.8332, 0.9991, 0.0513], ["Ga", 0.6659, 0.1666, 0.0522], ["Ga", 0.8342, 0.501, 0.0517], ["Ga", 0.0009, 0.8337, 0.0512], ["Ga", 0.9976, 0.3323, 0.0515], ["N", 0.0, 0.5, 0.0645], ["N", 0.1667, 0.8333, 0.0645], ["N", 0.0, 0.0, 0.0645], ["N", 0.1667, 0.3333, 0.0645], ["N", 0.3333, 0.6667, 0.0645], ["N", 0.3333, 0.1667, 0.0645], ["N", 0.5, 0.5, 0.0645], ["N", 0.6667, 0.8333, 0.0645], ["N", 0.5, 0.0, 0.0645], ["N", 0.6667, 0.3333, 0.0645], ["N", 0.8333, 0.6667, 0.0645], ["N", 0.8333, 0.1667, 0.0645], ["Ga", 0.0, 0.5, 0.1035], ["Ga", 0.1667, 0.8333, 0.1035], ["Ga", 0.0, 0.0, 0.1035], ["Ga", 0.1667, 0.3333, 0.1035], ["Ga", 0.3333, 0.6667, 0.1035], ["Ga", 0.3333, 0.1667, 0.1035], ["Ga", 0.5, 0.5, 0.1035], ["Ga", 0.6667, 0.8333, 0.1035], ["Ga", 0.5, 0.0, 0.1035], ["Ga", 0.6667, 0.3333, 0.1035], ["Ga", 0.8333, 0.6667, 0.1035], ["Ga", 0.8333, 0.1667, 0.1035], ["N", 0.1667, 0.6667, 0.1162], ["N", 0.3333, 1.0, 0.1162], ["N", 0.1667, 0.1667, 0.1162], ["N", 0.3333, 0.5, 0.1162], ["N", 0.5, 0.8333, 0.1162], ["N", 0.5, 0.3333, 0.1162], ["N", 0.6667, 0.6667, 0.1162], ["N", 0.8333, 1.0, 0.1162], ["N", 0.6667, 0.1667, 0.1162], ["N", 0.8333, 0.5, 0.1162], ["N", 0.0, 0.8333, 0.1162], ["N", 1.0, 0.3333, 0.1162], ["Ga", 0.1667, 0.6667, 0.1552], ["Ga", 0.3333, 1.0, 0.1552], ["Ga", 0.1667, 0.1667, 0.1552], ["Ga", 0.3333, 0.5, 0.1552], ["Ga", 0.5, 0.8333, 0.1552], ["Ga", 0.5, 0.3333, 0.1552], ["Ga", 0.6667, 0.6667, 0.1552], ["Ga", 0.8333, 1.0, 0.1552], ["Ga", 0.6667, 0.1667, 0.1552], ["Ga", 0.8333, 0.5, 0.1552], ["Ga", 0.0, 0.8333, 0.1552], ["Ga", 1.0, 0.3333, 0.1552], ["N", 0.0, 0.5, 0.1679], ["N", 0.1667, 0.8333, 0.1679], ["N", 0.0, 0.0, 0.1679], ["N", 0.1667, 0.3333, 0.1679], ["N", 0.3333, 0.6667, 0.1679], ["N", 0.3333, 0.1667, 0.1679], ["N", 0.5, 0.5, 0.1679], ["N", 0.6667, 0.8333, 0.1679], ["N", 0.5, 0.0, 0.1679], ["N", 0.6667, 0.3333, 0.1679], ["N", 0.8333, 0.6667, 0.1679], ["N", 0.8333, 0.1667, 0.1679], ["Ga", 0.0, 0.5, 0.2069], ["Ga", 0.1667, 0.8333, 0.2069], ["Ga", 0.0, 0.0, 0.2069], ["Ga", 0.1667, 0.3333, 0.2069], ["Ga", 0.3333, 0.6667, 0.2069], ["Ga", 0.3333, 0.1667, 0.2069], ["Ga", 0.5, 0.5, 0.2069], ["Ga", 0.6667, 0.8333, 0.2069], ["Ga", 0.5, 0.0, 0.2069], ["Ga", 0.6667, 0.3333, 0.2069], ["Ga", 0.8333, 0.6667, 0.2069], ["Ga", 0.8333, 0.1667, 0.2069], ["N", 0.1667, 0.6667, 0.2197], ["N", 0.3333, 1.0, 0.2197], ["N", 0.1667, 0.1667, 0.2197], ["N", 0.3333, 0.5, 0.2197], ["N", 0.5, 0.8333, 0.2197], ["N", 0.5, 0.3333, 0.2197], ["N", 0.6667, 0.6667, 0.2197], ["N", 0.8333, 1.0, 0.2197], ["N", 0.6667, 0.1667, 0.2197], ["N", 0.8333, 0.5, 0.2197], ["N", 0.0, 0.8333, 0.2197], ["N", 1.0, 0.3333, 0.2197], ["H", 0.3333, 1.0, 0.24], ["H", 0.1667, 0.1667, 0.24], ["H", 0.3333, 0.5, 0.24], ["H", 0.5, 0.8333, 0.24], ["H", 0.6667, 0.6667, 0.24], ["H", 0.6667, 0.1667, 0.24], ["H", 0.8333, 0.5, 0.24], ["H", 0.0, 0.8333, 0.24], ["H", 1.0, 0.3333, 0.24], ["O", 0.5098, 0.7944, 0.8738], ["O", 0.7598, 0.5435, 0.7413], ["P", 0.8982, 0.4418, 0.6886], ["O", 0.3386, 0.0289, 0.7021], ["O", 0.7243, 0.48, 0.6294], ["P", 0.2071, 0.2482, 0.6117], ["P", 0.6954, 0.0611, 0.8421], ["O", 0.6543, 0.7826, 0.9619], ["O", 0.6754, 0.9661, 0.6799], ["O", 0.9625, 0.5513, 0.6672], ["P", 0.1508, 0.5333, 0.9475], ["O", 0.3351, 0.8348, 0.7285], ["O", 0.5236, 0.5225, 0.7307], ["O", 0.6766, 0.2385, 0.7796], ["P", 0.8039, 0.0132, 0.6082], ["P", 0.3413, 0.6949, 0.7856], ["Ga", 0.5019, 0.7465, 0.8369], ["P", 0.6984, 0.3331, 0.6194], ["O", 0.431, 0.0964, 0.7569], ["O", 0.1158, 0.1278, 0.6301], ["O", 0.1214, 0.2855, 0.5936], ["O", 0.3476, 0.4423, 0.9236], ["O", 0.2472, 0.5801, 0.7682], ["O", 0.405, 0.9276, 0.9278], ["O", 0.1661, 0.959, 0.7391], ["O", 0.6052, 0.0573, 0.8694], ["Ga", 0.0036, 0.7351, 0.6733], ["O", 0.1689, 0.7787, 0.6899], ["P", 0.5881, 0.25, 0.948], ["O", 0.0673, 0.5119, 0.5939], ["O", 0.1199, 0.4289, 0.9238], ["O", 0.0195, 0.6973, 0.7512], ["O", 0.4624, 0.9662, 0.5957], ["O", 0.6356, 0.7335, 0.815], ["P", 0.5419, 0.8955, 0.6641], ["O", 0.6578, 0.879, 0.5975], ["O", 0.4835, 0.1385, 0.968], ["O", 0.5254, 0.4831, 0.6482], ["O", 0.9472, 0.5053, 0.7175], ["O", 0.2819, 0.9705, 0.6443], ["O", 0.362, 0.3159, 0.8338], ["P", 0.1789, 0.6457, 0.6078], ["O", 0.3413, 0.2311, 0.659], ["P", 0.5756, 0.2206, 0.7597], ["Ga", 0.4299, 0.0521, 0.6247], ["Ga", 0.5122, 0.45, 0.9154], ["O", 0.7974, 0.1974, 0.8325], ["O", 0.022, 0.0215, 0.9618], ["O", 0.3459, 0.6695, 0.8155], ["O", 0.3427, 0.4341, 0.6812], ["O", 0.5023, 0.3035, 0.6998], ["P", 0.6127, 0.5075, 0.7524], ["O", 0.516, 0.3026, 0.9295], ["O", 0.9039, 0.9641, 0.5988], ["O", 0.7564, 0.9778, 0.862], ["P", 0.2136, 0.0532, 0.715], ["O", 0.5404, 0.3495, 0.7593], ["O", 0.5541, 0.0037, 0.6427], ["O", 0.5401, 0.2389, 0.6206], ["O", 0.1334, 0.2026, 0.9239], ["P", 0.629, 0.9371, 0.8817], ["O", 0.2796, 0.1994, 0.9629], ["O", 0.4162, 0.8608, 0.6828], ["O", 0.7007, 0.3674, 0.9652], ["O", 0.5882, 0.9434, 0.8247], ["P", 0.135, 0.1707, 0.9548], ["O", 0.6673, 0.0255, 0.9731], ["Ga", 0.2859, 0.907, 0.7576], ["P", 0.31, 0.8719, 0.7012], ["O", 0.5578, 0.5171, 0.5984], ["O", 0.1997, 0.6473, 0.6367], ["O", 0.1893, 0.8564, 0.9605], ["O", 0.901, 0.3076, 0.6844], ["O", 0.1954, 0.3485, 0.8817], ["O", 0.8749, 0.6784, 0.5933], ["O", 0.0155, 0.4989, 0.9615], ["P", 0.3717, 0.378, 0.6556], ["O", 0.7475, 0.3505, 0.5909], ["O", 0.4823, 0.3936, 0.8798], ["O", 0.5396, 0.521, 0.9658], ["O", 0.3204, 0.237, 0.5962], ["O", 0.0968, 0.2725, 0.9679], ["O", 0.2627, 0.547, 0.9663], ["P", 0.2052, 0.3578, 0.9106], ["O", 0.0091, 0.8514, 0.6472], ["O", 0.1708, 0.7714, 0.597], ["O", 0.742, 0.4099, 0.6901], ["O", 0.6565, 0.1873, 0.9305], ["Ga", 0.4816, 0.8221, 0.6125], ["O", 0.6474, 0.2427, 0.7296], ["P", 0.6664, 0.6541, 0.9539], ["O", 0.1139, 0.0124, 0.6912], ["Ga", 0.1736, 0.0393, 0.6548], ["O", 0.5044, 0.7497, 0.775], ["O", 0.6529, 0.6274, 0.9236], ["O", 0.6136, 0.5847, 0.7771], ["Ga", 0.3936, 0.3749, 0.7115], ["O", 0.8174, 0.1375, 0.5927], ["O", 0.1189, 0.9629, 0.5863], ["P", 0.6153, 0.2686, 0.7007], ["P", 0.9194, 0.6287, 0.7299], ["O", 0.7791, 0.2901, 0.6374], ["O", 0.7646, 0.8456, 0.7698], ["O", 0.6659, 0.9497, 0.9107], ["Ga", 0.5999, 0.006, 0.939], ["O", 0.3259, 0.8296, 0.7845], ["O", 0.8148, 0.0475, 0.6374], ["O", 0.8066, 0.6736, 0.964], ["O", 0.2621, 0.2032, 0.7233], ["Ga", 0.9787, 0.8397, 0.6106], ["P", 0.6392, 0.5607, 0.6245], ["P", 0.6405, 0.7516, 0.785], ["O", 0.386, 0.8173, 0.9703], ["Ga", 0.7603, 0.1527, 0.6623], ["O", 0.9048, 0.7034, 0.7055], ["P", 0.414, 0.417, 0.8552], ["P", 0.2984, 0.8283, 0.9477], ["O", 0.2122, 0.6803, 0.9326], ["O", 0.6077, 0.159, 0.6824], ["O", 0.2846, 0.3839, 0.6312], ["O", 0.4489, 0.5654, 0.8537], ["O", 0.3327, 0.6708, 0.5948], ["O", 0.5003, 0.7659, 0.6471], ["O", 0.723, 0.7073, 0.6322]]}, "definitions": "The barrier for holes is the channel's valence edge less the insulator's, and that for electrons is the insulator's conduction edge less the channel's. By our own rule, the glass's valence edge passes over one filled level for every 20 anions, which in oxides usually puts it 0.2 to 0.7 eV under the highest, and with nitrogen can put it further. Its conduction edge passes over up to as many empty levels that are spread over fewer than ten atoms.", "run_times": ["r²SCAN and HSE06 on the channel's crystal (4 atoms): 11 s on 16 vCPUs (Intel Xeon).", "melt, quench and vibrations of the glass with PET-MAD, 6 runs (115 atoms): 1,329 to 2,860 s each on 4 vCPUs (AMD EPYC, Intel Xeon).", "r²SCAN relaxation of the glass in the DFT code, 6 runs (115 atoms): 290 to 589 s each on 16 vCPUs (Intel Xeon).", "levels of the glass in the DFT code, once with HSE06 and twice with dielectric-dependent PBE0, 6 runs (115 atoms): 398 to 894 s each on 16 vCPUs (Intel Xeon).", "melt and quench of the insulator on the channel with PET-MAD, 10 runs (292 atoms): 1,514 to 2,509 s each on 16 vCPUs (AMD EPYC).", "r²SCAN relaxation of the stack in the DFT code, 10 runs (382 atoms): 618 to 1,331 s each on 16 vCPUs (Intel Xeon)."]}